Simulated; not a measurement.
{"material": "amorphous SiO₂/largely crystalline HfO₂ with an oxide layer of 75% Tc and 25% Zr", "family": "dipole layers between amorphous silica and largely crystalline hafnia", "design": {"dopant": "Tc", "codopant": "Zr", "share": 25}, "added_cations_1e14_per_cm2": {"Tc": 5.44, "Zr": 1.81}, "method": "Learned potentials made this structure. NEP89 quenched the two films, and PET-MAD relaxed them, and then, with every mass set to 25 u, melted the middle of the stack at 5000 K, held it at 3200 K for 4.5 ps, cooled it to 1400 K in 9 ps and then to 100 K, and relaxed it. r²SCAN at 500 eV (PAW, Γ point, dipole correction) then relaxed it for up to 12 steps, towards 0.12 eV/Å. Atoms tagged 0 stayed where the potentials put them, and those tagged 2 moved as one body. The undoped stacks' and crystalline oxides' values were calculated beforehand in the DFT code, with the same PAW files. A threshold shift is the vacuum step of a blank, which is the same stack with a layer of HfO₂, less this stack's. In trials with Tc alone, no chain of bonds joined the silica to the hafnia in 8 of 11 cells. The shift of such a cell is that of two separate faces with the oxide between them, and not of a bonded gate stack.", "check_against_measurements": "This method missed its check: for six elements, differences between mean shifts were 0.32 V off, where 0.25 was allowed and predicting no change gives 0.44. That supports a large change's direction, and not its size. The other quantities are unchecked. No measured shift was compared for Tc. No measured shift was compared for Zr.", "limits": "There is no silicon channel, gate metal or fixed charge, and the layer was put at the interface by hand. The potentials have no explicit long-range electrostatics. PET-MAD's energies favour large dipoles more than r²SCAN's do, so it probably exaggerates differences between layers. The slab's free faces can set its gap. The melt's height is fixed by an assumed volume for each oxide, which the added thickness mostly repeats.", "note": "This is one small glass. Its step scatters from glass to glass by 0.6 to 1.2 V, depending on the layer, so only the mean of many is a prediction. A state's shares are as the DFT code divides it among the atoms, and another division would give other shares.", "zero_of_the_shifts": "The blank only adds HfO₂ to HfO₂, which should shift nothing, yet its vacuum step lies 0.26 ± 0.05 V from that of the stack with no layer, for an unknown cause. So the zero of these shifts is unsure by about that much, and those from the blank were mostly more negative than the measured ones. This layer's mean shift is negative from the blank and positive from the stack with no layer, so the calculation doesn't show which way it moves a threshold.", "r2SCAN": {"vacuum_step_hafnia_less_silica_eV": -1.205, "slab_gap_eV": 1.34, "highest_filled_state_shares": {"O": 0.95, "Si": 0.0, "Hf": 0.04, "Tc": 0.01, "Zr": 0.0}, "lowest_empty_state_shares": {"O": 0.46, "Si": 0.0, "Hf": 0.04, "Tc": 0.5, "Zr": 0.0}, "threshold_shift_V": -0.38, "largest_force_left_eV_per_angstrom": 0.118, "dopants": {"Tc": {"effective_coordination_number": 4.08, "oxygen_bond_angstrom": 1.737, "share_of_its_oxygens_on_Si": 0.04, "share_of_its_oxygens_on_Hf": 0.42}, "Zr": {"effective_coordination_number": 5.41, "oxygen_bond_angstrom": 2.083, "share_of_its_oxygens_on_Si": 0.09, "share_of_its_oxygens_on_Hf": 0.55}}, "Si_O_Si_bridges": 47, "oxygens_on_one_Si": 2, "O_O_bonds": 0}, "structure_from_the_learned_potentials": {"cell_angstrom": [10.5, 10.5, 32.0], "elements": "O O Si O O O O Si O O O Si O O O Si O Si Si O O O O O O O Si O Si Si O O O Si O O Si O Si O Si O O O O Si O O Si O Si O O O O Si O O Si O O Si Si O O Si Si O Si Si O O O Hf O Hf O Hf Hf Hf Hf Hf O O O O O Hf O O O O O O O Hf O Hf O Hf O Hf O O Hf O Hf O Hf O O O Hf O O O O Hf O O O O O Hf O Hf Hf O O O Hf O Hf O O O O Hf O Hf O O O O Tc Tc Zr O Tc Zr Tc O O O Tc O O O O O O O O Tc O O O O O O O O O O O O O", "tags": "011101100111100111110100110110010101000001100110000011000111101100001101111222121222221211121211222122211122121111222122121211211211111122222121111111111111111111111111111111111", "positions_angstrom": [[8.967, 6.445, 8.431], [9.904, 0.074, 12.92], [2.282, 2.853, 11.879], [5.02, 6.767, 9.993], [9.405, 0.626, 8.317], [8.254, 6.261, 12.634], [9.347, 4.926, 10.611], [9.169, 3.607, 6.562], [5.308, 5.463, 5.603], [4.533, 5.031, 14.742], [7.928, 8.959, 12.806], [7.48, 7.582, 12.106], [3.424, 7.745, 11.837], [7.286, 8.563, 8.194], [1.901, 3.538, 7.844], [0.748, 0.398, 12.093], [8.375, 0.086, 10.756], [2.044, 4.366, 9.231], [9.609, 10.356, 9.709], [2.796, 9.48, 9.923], [4.008, 9.13, 7.684], [3.638, 4.695, 9.368], [6.119, 5.39, 8.036], [0.86, 5.498, 9.104], [4.558, 10.196, 11.647], [7.44, 1.132, 13.006], [3.455, 10.267, 8.679], [7.634, 3.68, 12.085], [3.184, 9.3, 11.489], [6.698, 5.622, 6.484], [3.082, 10.198, 5.522], [0.425, 0.361, 10.492], [2.336, 0.606, 7.855], [8.376, 10.456, 12.39], [7.866, 4.524, 6.137], [1.157, 1.896, 12.512], [9.377, 0.523, 6.69], [7.292, 7.122, 6.128], [1.704, 3.716, 6.241], [3.676, 7.601, 5.388], [1.979, 0.696, 6.26], [1.956, 9.858, 12.388], [5.916, 7.451, 12.406], [3.804, 6.419, 7.568], [4.608, 0.813, 9.202], [4.374, 4.264, 13.353], [6.064, 1.903, 11.006], [8.884, 2.026, 6.238], [8.414, 7.812, 9.105], [9.402, 3.874, 8.147], [4.685, 5.792, 8.759], [0.396, 0.261, 6.112], [1.64, 3.651, 10.627], [2.865, 3.71, 13.113], [2.661, 4.949, 5.678], [9.754, 5.168, 9.052], [0.123, 4.007, 5.88], [8.561, 2.559, 14.906], [6.663, 2.436, 12.407], [4.583, 5.266, 12.092], [7.727, 7.553, 10.52], [7.172, 8.71, 6.561], [8.761, 4.822, 12.097], [3.456, 1.98, 11.231], [8.358, 9.813, 6.192], [4.127, 9.036, 6.067], [3.829, 6.07, 5.985], [2.122, 2.226, 5.684], [4.704, 6.785, 11.59], [4.707, 1.09, 10.791], [5.762, 9.239, 5.895], [9.698, 8.776, 9.34], [10.164, 6.116, 15.138], [5.875, 5.704, 22.485], [7.546, 6.886, 22.609], [3.957, 9.399, 25.077], [0.456, 5.517, 26.557], [2.204, 1.562, 26.181], [5.721, 3.53, 18.83], [7.453, 4.155, 25.087], [7.551, 3.025, 21.406], [2.206, 6.814, 26.185], [9.196, 5.565, 24.606], [7.458, 7.962, 26.612], [9.193, 0.314, 24.594], [0.455, 7.96, 26.608], [1.976, 2.18, 21.665], [0.455, 4.151, 25.083], [7.356, 9.551, 22.952], [0.996, 8.084, 16.616], [3.994, 9.621, 22.962], [5.708, 8.284, 24.796], [7.507, 4.993, 15.141], [2.204, 5.564, 24.602], [0.468, 7.017, 23.172], [2.486, 4.5, 18.588], [7.453, 2.71, 26.61], [7.455, 9.4, 25.078], [9.202, 3.038, 24.794], [9.396, 6.022, 22.442], [9.204, 8.284, 24.793], [0.454, 9.4, 25.079], [7.45, 0.268, 26.552], [9.497, 2.144, 21.556], [9.091, 0.345, 22.407], [2.216, 0.016, 17.686], [9.201, 1.564, 26.18], [5.704, 3.038, 24.796], [3.893, 3.137, 21.426], [5.707, 5.566, 24.604], [3.967, 4.682, 22.888], [5.428, 7.406, 21.457], [1.976, 5.9, 22.507], [0.483, 10.122, 22.831], [3.957, 0.265, 26.55], [2.207, 3.035, 24.791], [0.456, 2.708, 26.603], [0.478, 3.394, 20.969], [5.702, 0.315, 24.592], [3.956, 7.959, 26.608], [0.457, 8.829, 19.539], [2.206, 8.285, 24.793], [5.558, 9.726, 20.827], [5.707, 6.814, 26.19], [9.144, 7.393, 20.829], [7.393, 8.419, 21.158], [5.703, 1.56, 26.18], [0.742, 1.492, 19.524], [3.81, 3.006, 19.375], [0.447, 0.267, 26.55], [5.685, 0.524, 22.474], [5.952, 7.302, 16.489], [2.346, 0.38, 22.516], [4.04, 1.671, 22.845], [10.369, 1.192, 16.898], [7.41, 1.571, 22.799], [7.452, 5.518, 26.568], [9.204, 6.815, 26.189], [3.952, 2.707, 26.61], [3.955, 4.151, 25.084], [2.202, 0.312, 24.598], [2.417, 4.55, 20.781], [3.955, 5.517, 26.559], [5.738, 3.268, 16.898], [1.208, 6.683, 15.71], [1.237, 1.366, 17.868], [8.834, 4.495, 18.7], [5.791, 4.5, 20.858], [6.786, 8.551, 17.42], [5.546, 5.186, 16.435], [8.99, 4.158, 15.038], [8.282, 8.829, 16.721], [0.405, 4.048, 19.041], [7.003, 8.051, 19.088], [4.04, 8.592, 20.741], [5.912, 9.982, 17.388], [0.518, 6.028, 20.977], [7.059, 5.136, 18.076], [2.881, 9.963, 20.718], [7.66, 2.919, 19.295], [0.457, 4.371, 22.846], [5.451, 3.021, 13.308], [4.038, 8.113, 19.157], [0.208, 7.185, 19.553], [4.36, 5.16, 18.082], [1.927, 5.415, 16.704], [5.708, 2.045, 20.965], [2.122, 2.821, 17.358], [8.97, 4.572, 20.806], [9.768, 4.346, 13.341], [1.748, 6.549, 18.974], [7.419, 4.357, 22.955], [8.503, 10.024, 20.76], [2.959, 7.431, 21.594], [9.639, 4.121, 16.651], [2.22, 7.035, 14.415], [9.576, 6.567, 18.371]]}, "structure_after_r2SCAN": {"cell_angstrom": [10.5, 10.5, 32.0], "elements": "O O Si O O O O Si O O O Si O O O Si O Si Si O O O O O O O Si O Si Si O O O Si O O Si O Si O Si O O O O Si O O Si O Si O O O O Si O O Si O O Si Si O O Si Si O Si Si O O O Hf O Hf O Hf Hf Hf Hf Hf O O O O O Hf O O O O O O O Hf O Hf O Hf O Hf O O Hf O Hf O Hf O O O Hf O O O O Hf O O O O O Hf O Hf Hf O O O Hf O Hf O O O O Hf O Hf O O O O Tc Tc Zr O Tc Zr Tc O O O Tc O O O O O O O O Tc O O O O O O O O O O O O O", "tags": "011101100111100111110100110110010101000001100110000011000111101100001101111222121222221211121211222122211122121111222122121211211211111122222121111111111111111111111111111111111", "positions_angstrom": [[8.967, 6.445, 8.431], [9.95, 0.079, 12.917], [2.348, 2.879, 11.9], [5.025, 6.753, 10.004], [9.405, 0.626, 8.317], [8.203, 6.194, 12.65], [9.332, 4.93, 10.597], [9.169, 3.607, 6.562], [5.308, 5.463, 5.603], [4.76, 4.925, 14.813], [8.025, 8.905, 12.811], [7.508, 7.554, 12.108], [3.443, 7.747, 11.836], [7.286, 8.563, 8.194], [1.901, 3.538, 7.844], [0.785, 0.417, 12.085], [8.401, 0.073, 10.776], [2.046, 4.366, 9.236], [9.623, 10.361, 9.711], [2.803, 9.477, 9.923], [4.008, 9.13, 7.684], [3.64, 4.696, 9.365], [6.119, 5.39, 8.036], [0.86, 5.498, 9.104], [4.571, 10.204, 11.64], [7.463, 1.066, 13.045], [3.455, 10.267, 8.679], [7.777, 3.572, 12.134], [3.206, 9.302, 11.484], [6.698, 5.622, 6.484], [3.082, 10.198, 5.522], [0.44, 0.383, 10.488], [2.336, 0.606, 7.855], [8.424, 10.419, 12.406], [7.866, 4.524, 6.137], [1.227, 1.903, 12.516], [9.377, 0.523, 6.69], [7.292, 7.122, 6.128], [1.704, 3.716, 6.241], [3.676, 7.601, 5.388], [1.979, 0.696, 6.26], [1.979, 9.861, 12.379], [5.936, 7.509, 12.391], [3.804, 6.419, 7.568], [4.608, 0.813, 9.202], [4.476, 4.246, 13.389], [6.13, 1.863, 11.001], [8.884, 2.026, 6.238], [8.414, 7.812, 9.105], [9.402, 3.874, 8.147], [4.685, 5.792, 8.759], [0.396, 0.261, 6.112], [1.68, 3.673, 10.656], [2.95, 3.714, 13.153], [2.661, 4.949, 5.678], [9.754, 5.168, 9.052], [0.123, 4.007, 5.88], [9.224, 2.397, 14.715], [6.736, 2.38, 12.407], [4.658, 5.29, 12.154], [7.749, 7.53, 10.524], [7.172, 8.71, 6.561], [8.817, 4.797, 12.103], [3.528, 2.027, 11.236], [8.358, 9.813, 6.192], [4.127, 9.036, 6.067], [3.829, 6.07, 5.985], [2.122, 2.226, 5.684], [4.732, 6.796, 11.604], [4.745, 1.096, 10.786], [5.762, 9.239, 5.895], [9.699, 8.779, 9.341], [10.501, 5.835, 15.204], [6.415, 5.584, 22.521], [8.094, 6.762, 22.608], [4.504, 9.281, 25.115], [1.002, 5.4, 26.594], [2.751, 1.445, 26.218], [6.25, 3.42, 18.838], [7.999, 4.037, 25.125], [8.079, 2.904, 21.437], [2.752, 6.697, 26.223], [9.742, 5.448, 24.643], [8.004, 7.845, 26.649], [9.74, 0.197, 24.631], [1.002, 7.843, 26.645], [2.496, 2.069, 21.709], [1.001, 4.034, 25.12], [7.897, 9.434, 22.984], [1.396, 7.934, 16.453], [4.527, 9.504, 22.978], [6.254, 8.167, 24.834], [7.835, 4.675, 15.107], [2.75, 5.446, 24.639], [1.012, 6.899, 23.194], [3.003, 4.376, 18.65], [7.999, 2.592, 26.647], [8.001, 9.283, 25.115], [9.748, 2.921, 24.831], [9.935, 5.882, 22.482], [9.751, 8.167, 24.831], [1.0, 9.282, 25.116], [7.996, 0.15, 26.589], [10.036, 2.014, 21.562], [9.634, 0.228, 22.438], [2.916, -0.088, 17.689], [9.747, 1.447, 26.217], [6.25, 2.921, 24.833], [4.432, 3.023, 21.466], [6.253, 5.449, 24.641], [4.507, 4.575, 22.919], [5.932, 7.301, 21.548], [2.502, 5.775, 22.542], [1.029, 10.013, 22.864], [4.503, 0.147, 26.588], [2.753, 2.918, 24.828], [1.002, 2.59, 26.64], [0.999, 3.286, 20.994], [6.249, 0.198, 24.629], [4.502, 7.842, 26.645], [0.961, 8.699, 19.501], [2.752, 8.168, 24.831], [6.116, 9.604, 20.868], [6.253, 6.696, 26.227], [9.727, 7.288, 20.87], [7.919, 8.305, 21.191], [6.249, 1.443, 26.218], [1.336, 1.361, 19.491], [4.35, 2.899, 19.415], [0.993, 0.15, 26.588], [6.229, 0.414, 22.524], [6.458, 7.12, 16.517], [2.877, 0.284, 22.558], [4.57, 1.557, 22.891], [11.034, 0.964, 16.839], [7.961, 1.455, 22.836], [7.998, 5.4, 26.605], [9.75, 6.698, 26.227], [4.498, 2.59, 26.647], [4.502, 4.034, 25.122], [2.748, 0.195, 24.635], [2.959, 4.42, 20.81], [4.501, 5.4, 26.597], [6.148, 3.124, 16.911], [1.579, 6.461, 15.68], [1.86, 1.208, 17.849], [9.334, 4.349, 18.704], [6.328, 4.384, 20.893], [7.314, 8.347, 17.452], [5.947, 5.018, 16.409], [9.408, 4.022, 15.003], [8.807, 8.607, 16.747], [0.913, 3.911, 19.059], [7.534, 7.864, 19.13], [4.557, 8.509, 20.81], [6.459, 9.784, 17.397], [1.039, 5.838, 21.012], [7.552, 4.971, 18.061], [3.443, 9.895, 20.725], [8.168, 2.784, 19.323], [0.994, 4.242, 22.888], [5.524, 2.989, 13.28], [4.629, 8.005, 19.231], [0.702, 7.058, 19.595], [4.83, 5.067, 18.085], [2.343, 5.298, 16.734], [6.237, 1.915, 21.029], [2.675, 2.72, 17.382], [9.476, 4.447, 20.83], [9.964, 4.432, 13.233], [2.244, 6.432, 19.0], [7.961, 4.239, 22.993], [9.056, 9.883, 20.796], [3.447, 7.334, 21.581], [9.958, 3.917, 16.668], [2.53, 6.687, 14.318], [10.095, 6.415, 18.398]]}, "run_times": ["melt and quench of 2 cells with the learned potential PET-MAD, 64 runs (177 atoms): 2,389 to 5,946 s each on 4 vCPUs (AMD EPYC, Intel Xeon).", "r²SCAN relaxation, 128 runs (177 atoms): 175 to 1,146 s each on 16 vCPUs (AMD EPYC, Intel Xeon).", "HSE06 single point, 2 runs (177 atoms): 829 to 1,433 s each on 16 vCPUs (AMD EPYC, Intel Xeon)."]}